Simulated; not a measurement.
{"formula": "YMg2Zn", "space_group": "Cmcm", "property": "plasma frequency and Fermi velocity", "method": {"name": "r²SCAN", "program": "The DFT code and BoltzTraP2 26.3.1", "known_error": "In our tests on 28 metals, its plasma frequencies missed the measured ones by 13% in the median and were mostly too high, most of all in the magnets Fe and FeSn, at 1.7 and 2.6 times the measured."}, "notes": ["BoltzTraP2 interpolated the bands from 551 irreducible k-points. The sums over the Fermi surface are at 300 K, without spin–orbit coupling. The plasma frequency is Drude's, unscreened. All electrons are taken to have one mean free path λ, which isn't calculated. Correlations that make electrons heavier are left out."], "values": {"plasma_frequency_eV": 3.72, "rms_fermi_velocity_1e5_m_per_s": 5.37, "resistivity_times_mean_free_path_1e-16_ohm_m2": 19.8, "lowest_plasma_frequency_eV": 2.9, "highest_plasma_frequency_eV": 4.64, "resistivity_times_mean_free_path_along_best_axis_1e-16_ohm_m2": 12.8, "resistivity_times_mean_free_path_along_worst_axis_1e-16_ohm_m2": 30.7}, "structure": {"cell": {"a": 4.131, "b": 10.868, "c": 8.094}, "sites": [["Y", "4c", 0, 0.0576, 0.25], ["Mg", "8f", 0, 0.3551, 0.0545], ["Zn", "4c", 0, 0.7671, 0.25]], "relaxed_in": "r²SCAN", "starting_structure": "a calculated one from the Alexandria database"}, "ground_state": {"method": "r²SCAN", "program": "dft", "energy_above_hull_meV_per_atom": 31, "magnetic_order": "none"}, "notes_on_the_results": {"notes": ["The plasma frequency is 4.64 eV along a, 3.42 along c and 2.90 along b, with a root mean square of 3.72. On their own k-mesh, these sums have 0.42 states per eV and atom at the Fermi level.", "The resistivity times λ is 12.8 × 10⁻¹⁶ Ω m² along a, 24.3 along c and 30.7 along b, with a harmonic mean of 19.8."]}, "run_times": {"this_property": ["r²SCAN single point with band energies (8 atoms, 240 k-points, bands at 88 k-points): 15 s on 4 vCPUs (AMD EPYC).", "r²SCAN single point with band energies, 4 runs (8 atoms, 240 k-points): from 8 s (bands at 551 k-points) to 13 s (bands at 320 k-points) on 16 vCPUs (AMD EPYC), summing to 41 s.", "BoltzTraP2, band interpolation and Boltzmann transport, 3 runs (8 atoms, 7 bands): from 5 s (204 irreducible k-points) to 7 s (88 irreducible k-points) on 4 vCPUs (AMD EPYC), summing to 17 s.", "Together these used 13 vCPU-minutes."]}}